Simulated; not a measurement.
{"what": "Modifying a surface, as before an etch: O replaced by 2 Cl, on bare Cu₂O(111)", "coverage": "9 exchanges in the cell, which is 7.3 per nm², or 9/4 for each (1×1) cell of the unreconstructed face", "series": "The coverage changes, through 1, 3, 6 and 9 in the cell.", "method": "Plane-wave PAW DFT in our DFT code, with a smooth cutoff centred on 570 eV, a Γ-centred 2×2 mesh, a dipole correction, and Gaussian smearing of 0.02 eV, extrapolated to zero. Slabs and gases were relaxed in r²SCAN+rVV10. RPBE, rev-vdW-DF2 and HSE06 are single points on the r²SCAN+rVV10 structures and lattice, and of those only rev-vdW-DF2 has dispersion. The cell keeps the untreated lattice, so a modified layer can be strained. Energies have no zero-point, thermal or spin–orbit terms, and none is a barrier. Each slab's energy had a search for lower electronic states, spin-polarised ones included (a lighter one in HSE06). Each gas is the lowest of a few shapes, in each functional's own lowest spin, which needn't be the measured ground state.", "starting_surface": "Cu₆₄O₃₂, over 124.0 Å². The slab was cut from the bulk crystal, with 4 trilayers, of which the lowest 2 are held. Its back is bare and relaxed. This is the stoichiometric face, whose singly bonded Cu have sunk sideways, 1.6 Å from their sites, and move easily. A face without them may be more stable, and wasn't tried.", "search": "Basin hopping with short anneals, on the learned potentials PET-MAD-XS and PET-MAD-S (1.6), which have no spin, tried 12,914 structures, with the added atoms on the surface, in its bonds and beneath it. From the lowest, 200 more were tried on another learned potential. The lowest structures with other added elements were also tried here, first on a learned potential. The surface's own atoms could move, but none was added or lost beyond the exchange, which fixes only the net composition. A structure didn't count if a molecule had come off, if two like added atoms had bonded, if one lay among the held atoms, or if it stood over 6 Å above the starting top. DFT calculated 20 of them and relaxed 17, with PET-MAD-S choosing the optimiser's steps. The lowest in this cell needn't be the real surface's form, nor one that it can reach.", "known_errors": "This surface's values haven't been checked against measurements. On elemental metals, r²SCAN+rVV10 overbound 14 measured adatoms by a mean 12% of their bonds (0.41 eV), and RPBE erred by 5%. Against nine measured enthalpies of reactions among main-group gases, the bare electronic energies were off by a mean 2% (0.16 eV) in r²SCAN+rVV10, 8% in RPBE, 5% in rev-vdW-DF2 and 2% in HSE06. Against four of tungsten's fluorides, which also lack spin–orbit coupling, r²SCAN+rVV10 overbound by a mean 7% (0.9 eV). Removal energies haven't been checked against measurements, and aren't etch rates. They can jump by several eV between coverages, with how well the hole heals. Of about 1,600 whose remaining atoms another calculation also reached, a fifth were over 10% lower with the rest in its lowest known form. RPBE's removal energies can be far below the others'. In one test each on Si, TiN and HfO₂, relaxing the slabs in RPBE at its own volume raised them by 1, 5 and 19% (up to 0.65 eV), which closed under a fifth of that difference. A second search, twice as hard and from another seed, ended over 0.05 eV a cell above or below the first in 3 of 78 plain overlayers, and in 33 of 76 rebuilt layers. Those 33 differed by a median 3% of the mean reaction energy (0.04 eV), and four by over 10%. On the same structures and one k-point, VASP differed from our DFT code by a mean 0.7% in both 173 reaction energies (0.01 eV) and 100 removal energies (0.03 eV). Lower structures can still have been missed. A rebuilt layer's shift of levels depends on the structure that its search ended in, which all the methods share. In 76 such layers a second search moved it by a mean 22% (0.24 eV) in r²SCAN+rVV10, and by up to 2 eV, with a change of sign. It moved 78 plain overlayers' shifts by a mean 4%, and seven of those by 0.05 to 0.5 eV. ", "lowest_structure_in_r²SCAN+rVV10": "Back bonds broken in the cell, besides those of the atoms that were exchanged: 21. Added atoms that lie beneath a neighbour: 7. Atoms other than H, N, O, S and halogens that lie over 1.2 Å from the starting places that they best match: 13 Cu (up to 4.8 Å; 9 lifted by over 1.5 Å, and at most 4.6). With so many moved, another matching of the atoms could give far fewer broken and new bonds. New bonds among the surface's own atoms: 11 Cu–Cu and 1 Cu–O.", "reaction_energies_eV (negative is downhill)": [{"reaction": "O(surface) + 2 HCl(g) → 2 Cl(surface) + H₂O(g)", "mean_from_the_starting_surface": {"r²SCAN+rVV10": -1.96, "RPBE": -1.5, "rev-vdW-DF2": -1.8, "HSE06": -2.02}, "methods_on_its_sign": "they agree", "mean_from_6_to_9_in_the_cell": {"r²SCAN+rVV10": -1.22, "RPBE": -1.01, "rev-vdW-DF2": -1.1, "HSE06": -1.39}}, {"reaction": "O(surface) + Cl₂(g) → 2 Cl(surface) + 1/2 O₂(g)", "mean_from_the_starting_surface": {"r²SCAN+rVV10": -1.4, "RPBE": -0.95, "rev-vdW-DF2": -1.1, "HSE06": -1.36}, "methods_on_its_sign": "they agree"}], "taking_off_an_atom": {"about": "The energy to take one atom of the surface into the gas, alone or with ligands from within 5 Å. PET-MAD-S ranked up to 12 unlike atoms that have enough within that reach, mostly with only their own and the nearest others, and DFT relaxed what the easiest of those left behind. That had no further search, so each value is an upper bound on its reaction's energy in this cell. A lone atom was taken from a modified site. Bonds and moves are net changes, since a like atom can drop into the hole. Only these products were tried.", "from_this_surface": [{"leaves_as": "CuCl(g)", "its_unpaired_electrons_in_r²SCAN+rVV10": 0, "energy_eV": {"r²SCAN+rVV10": 2.6, "RPBE": 1.44, "rev-vdW-DF2": 2.13, "HSE06": 1.86}, "methods_on_the_sign": "they agree", "bonds_cut": {"Cu–Cu": 1, "Cu–Cl": 3}, "net_bonds_gained_by_the_rest": {"Cu–Cl": 1}, "its_ligands": "It had 1 of its 1 ligand already.", "atoms_tried": 10, "largest_move_of_the_rest_Å": 1.59}]}, "the_modified_layer": {"about": "All in r²SCAN+rVV10, as means over each group. For the surface's own atoms, two numbers are the values before and after the modification. Bonds are judged by distance. A back bond joins two of the starting surface's atoms, other than H and terminal groups, and counts as broken once it's 25% longer or another atom has gone into it. ICOHP (more negative for a stronger covalent bond, and not a bond energy) and the bond order ICOBI come from our DFT code's own, still provisional projection, and compare only between bonds of the same elements. Bader's charges are left out where their basins are in doubt. Löwdin's depend on the projection, and show only trends.", "added_atoms": [{"atoms": "6 Cl, bonded to 3 Cu", "height_over_those_Å": 1.2, "Bader_charge_e": -0.53, "Löwdin_charge_e": -0.41, "Cl–Cu": {"length_Å": 2.274, "range_Å": [2.11, 2.44], "ICOHP_eV": -1.74, "ICOBI": 0.25}}, {"atoms": "5 Cl, bonded to 2 Cu", "height_over_those_Å": 1.03, "Bader_charge_e": -0.53, "Löwdin_charge_e": -0.44, "Cl–Cu": {"length_Å": 2.169, "range_Å": [2.11, 2.22], "ICOHP_eV": -2.33, "ICOBI": 0.34}}, {"atoms": "5 Cl, bonded to 2 Cu, with at least one of those over 0.6 Å above it", "height_over_those_Å": -0.82, "Bader_charge_e": -0.59, "Löwdin_charge_e": -0.5, "Cl–Cu": {"length_Å": 2.22, "range_Å": [2.11, 2.4], "ICOHP_eV": -2.07, "ICOBI": 0.3}}, {"atoms": "2 Cl, bonded to 3 Cu, with at least one of those over 0.6 Å above it", "height_over_those_Å": 0.34, "Bader_charge_e": -0.56, "Löwdin_charge_e": -0.44, "Cl–Cu": {"length_Å": 2.282, "range_Å": [2.13, 2.4], "ICOHP_eV": -1.72, "ICOBI": 0.25}}], "lowest_and_highest_added_atom_over_the_starting_top_Å": [-1.87, 5.42], "mean_distance_to_the_nearest_like_added_atom_Å": {"Cl": 3.45}, "the_surface's_atoms": [{"atoms": "10 Cu, bonded to 1 Cl of the added atoms", "rise_Å": 0.1, "Bader_charge_e": [0.52, 0.56], "change_of_Löwdin_charge_e": 0.02, "back_bonds_an_atom": {"before": 6.1, "kept": 3.9, "broken": 1.3, "lost_in_the_exchange": 0.9, "new": {"Cu": 1.3, "O": 0.1}}, "kept_back_bonds": {"to": "Cu, O", "length_Å": [2.611, 2.675], "ICOHP_eV": [-0.99, -0.93], "ICOBI": [0.133, 0.124]}}, {"atoms": "3 Cu, bonded to 2 Cl of the added atoms", "rise_Å": -0.3, "Bader_charge_e": [0.64, 0.39], "change_of_Löwdin_charge_e": -0.14, "back_bonds_an_atom": {"before": 4.3, "kept": 2.0, "broken": 0.3, "lost_in_the_exchange": 2.0, "new": {"Cu": 2.0}}, "kept_back_bonds": {"to": "Cu", "length_Å": [2.791, 2.672], "ICOHP_eV": [-0.59, -0.68], "ICOBI": [0.104, 0.114]}}, {"atoms": "3 lifted Cu, bonded to 2 Cl of the added atoms", "rise_Å": 3.21, "Bader_charge_e": [0.53, 0.51], "change_of_Löwdin_charge_e": -0.02, "back_bonds_an_atom": {"before": 4.7, "kept": 0.7, "broken": 2.7, "lost_in_the_exchange": 1.3, "new": {"Cu": 2.3}}, "kept_back_bonds": {"to": "Cu", "length_Å": [2.528, 2.807], "ICOHP_eV": [-1.05, -0.39], "ICOBI": [0.205, 0.087]}}, {"atoms": "6 lifted Cu, bonded to 3 Cl of the added atoms", "rise_Å": 3.16, "Bader_charge_e": [0.59, 0.58], "change_of_Löwdin_charge_e": -0.01, "back_bonds_an_atom": {"before": 4.2, "kept": 0.3, "broken": 2.0, "lost_in_the_exchange": 1.8, "new": {"Cu": 0.7}}, "kept_back_bonds": {"to": "Cu", "length_Å": [2.528, 2.807], "ICOHP_eV": [-1.05, -0.39], "ICOBI": [0.205, 0.087]}}, {"atoms": "1 Cu, bonded to 4 Cl of the added atoms", "rise_Å": 1.25, "Bader_charge_e": [0.63, 0.6], "change_of_Löwdin_charge_e": -0.03, "back_bonds_an_atom": {"before": 4.0, "kept": 1.0, "broken": 1.0, "lost_in_the_exchange": 2.0, "new": {"Cu": 1.0}}, "kept_back_bonds": {"to": "Cu", "length_Å": [2.506, 2.693], "ICOHP_eV": [-1.03, -0.52], "ICOBI": [0.198, 0.08]}}], "broken_back_bonds_in_the_cell": 21}, "levels_eV": {"about": "The edges are the highest filled and lowest empty levels on the mesh, from the vacuum over the top face. The whole slab's are often states of its untreated back, so the upper half's take only levels with a third or more of their weight above about the starting slab's middle, and can jump by 1 eV or more as a level crosses that share. They are a thin slab's, which may be surface states, and aren't the bulk's ionisation energy or electron affinity.", "edges": {"r²SCAN+rVV10": {"before": {"whole_slab": [-5.18, -4.31], "upper_half": [-5.18, -4.31]}, "after": {"whole_slab": [-5.86, -5.59], "upper_half": [-5.86, -5.59]}}, "HSE06": {"before": {"whole_slab": [-5.82, -3.77], "upper_half": [-5.82, -3.77]}, "after": {"whole_slab": [-6.79, -5.46], "upper_half": [-6.79, -5.46]}}}, "rise_of_the_vacuum_level_over_the_held_atoms'_potential": {"r²SCAN+rVV10": 1.31, "RPBE": 1.34, "rev-vdW-DF2": 1.2, "HSE06": 1.59}}, "other_structures": {"others_that_r²SCAN+rVV10_relaxed_to_within_0.01_to_0.2_eV_a_cell": 6, "some_with_other_sites_or_bonds (which needn't be the next lowest)": [{"r²SCAN+rVV10_energy_above_this_one_eV_a_cell": 0.04, "added_atoms": "6 Cl bonded to 3 Cu; 5 Cl bonded to 2 Cu; 4 Cl bonded to 2 Cu, with at least one of those over 0.6 Å above it; 3 Cl bonded to 3 Cu, with at least one of those over 0.6 Å above it. Broken bonds of the surface's own: 21. New ones: 11."}, {"r²SCAN+rVV10_energy_above_this_one_eV_a_cell": 0.09, "added_atoms": "7 Cl bonded to 2 Cu, with at least one of those over 0.6 Å above it; 6 Cl bonded to 2 Cu; 4 Cl bonded to 3 Cu; 1 Cl bonded to 3 Cu, with at least one of those over 0.6 Å above it. Broken bonds of the surface's own: 22. New ones: 14."}]}, "structure": {"about": "Relaxed in r²SCAN+rVV10, in Cartesian Å, and without its 44 deepest atoms.", "cell": [[11.965, 0.0, 0.0], [-5.982, 10.362, 0.0], [0.0, 0.0, 28.0]], "added": ["Cl 8.06 6.06 16.00", "Cl -4.39 9.85 15.16", "Cl 5.94 3.80 13.96", "Cl -0.96 8.11 13.36", "Cl 5.67 7.47 13.00", "Cl 2.91 2.06 12.93", "Cl 2.67 5.62 12.04", "Cl 11.39 0.55 12.00", "Cl 8.60 4.98 11.93", "Cl 5.93 0.67 11.89", "Cl 2.68 9.00 11.34", "Cl -3.28 9.15 10.31", "Cl -0.34 6.99 9.80", "Cl 8.83 2.33 9.79", "Cl 5.78 7.03 9.77", "Cl 5.26 3.45 9.77", "Cl 1.78 2.54 9.63", "Cl 8.70 5.57 8.71"], "others": ["Cu 7.37 7.54 14.49", "Cu 7.91 5.17 14.02", "Cu -2.77 9.12 13.92", "Cu 1.36 0.35 13.06", "Cu -2.55 6.75 12.84", "Cu 4.78 5.26 12.73", "Cu -4.45 8.36 12.03", "Cu 5.73 3.09 11.89", "Cu 3.53 0.24 11.77", "Cu 3.35 3.52 11.15", "Cu 2.76 5.83 9.91", "Cu 11.47 0.31 9.90", "Cu 6.00 0.33 9.81", "Cu 4.00 8.34 9.61", "Cu 8.71 0.12 9.59", "Cu 1.43 8.32 9.58", "O 2.72 5.61 8.08", "O 11.70 0.37 8.07", "O 5.70 0.37 8.00", "Cu -0.20 7.18 7.69", "Cu 8.80 2.12 7.69", "Cu 5.73 7.20 7.67", "Cu 2.44 2.27 7.64", "Cu 2.74 7.36 7.51", "Cu 4.20 9.85 7.51", "Cu 1.26 9.87 7.48", "Cu -4.76 9.89 7.38", "Cu -3.22 7.26 7.38", "Cu 7.22 4.72 7.37", "Cu 4.20 4.75 7.37", "Cu -1.77 4.76 7.36", "Cu -0.28 2.09 7.34", "Cu 1.25 4.74 7.34", "Cu -1.75 9.86 7.33", "Cu 5.74 2.11 7.33", "O -3.28 9.01 6.74", "O -0.28 3.85 6.73", "O 2.73 9.03 6.73", "O 5.70 3.86 6.71", "O 2.84 2.11 5.84", "O -0.15 7.29 5.84", "O 8.82 2.11 5.84", "O 5.83 7.29 5.84"]}, "run_times": ["r²SCAN+rVV10 relaxation of the starting surface in our DFT code, with other functionals' single points (96 atoms): 4,288 s on 16 vCPUs (Intel Xeon).", "r²SCAN+rVV10 relaxations of a gas in our DFT code, with other functionals' single points, 5 runs (2 to 3 atoms): 93 to 800 s each on 8 vCPUs (AMD EPYC).", "relaxations with the treatment undone, on the learned potential PET-MAD-S (1.6): 110 s on 16 vCPUs (AMD EPYC).", "HSE06 single points in our DFT code, from r²SCAN+rVV10's states (96 atoms): 1,711 s on 32 vCPUs (AMD EPYC).", "basin hopping on the learned potentials PET-MAD-XS and PET-MAD-S (1.6), 2 runs (105 atoms): 2,951 to 3,832 s each on 16 vCPUs (AMD EPYC, Intel Xeon).", "random changes to structures, with no calculation: 6 s on 4 vCPUs (Intel Xeon).", "relaxations with a learned potential, and not DFT, 2 runs (105 atoms): 5 to 49 s each on one shared H100.", "r²SCAN+rVV10 relaxations of a coverage's candidates in our DFT code, with other functionals' single points (105 atoms): 13,570 s on 16 vCPUs (AMD EPYC).", "r²SCAN+rVV10 relaxations of the surfaces that products leave behind, in our DFT code, with other functionals' single points (103 atoms): 3,701 s on 16 vCPUs (Intel Xeon).", "HSE06 single points in our DFT code, from r²SCAN+rVV10's states (105 atoms): 116 s on one H100."]}